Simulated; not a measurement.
{"fragment": "AlH(hfac)", "formula": "AlC5H2O2F6", "abbreviations": {"hfac": "hexafluoroacetylacetonate, C5HO2F6"}, "face": "Ru(0001)", "about": "Part of a network of reactions for the thermal atomic layer deposition of Ru on itself. The slab was cut from the crystal at rev-vdW-DF2's lattice (a = 2.711, c = 4.276 Å), and is 6.4 Å thick, with its lowest 50% of atoms held. In rev-vdW-DF2's tests of this slab with Cl, CO and an adatom, a finer k-mesh than the energies' moved an energy of adsorption by up to 0.01 eV (0.5%), a wider cell (where the site was the same) by 0.01 eV (0.6%), and more held layers by 0.07 eV (3.3%), where the percentages are of those energies' mean size.", "method": "Plane-wave PAW DFT. rev-vdW-DF2 made the structures and vibrations, from starts that learned potentials proposed, and r²SCAN+rVV10, optB88-vdW and RPBE are single points on those structures. optB88-vdW is close kin to rev-vdW-DF2, so their agreement shows little, and RPBE has no dispersion, so it binds large fragments too weakly. A star marks what is adsorbed. Each fragment is alone in its cell on a clean face, where a film that grows is crowded and rough. Energies are electronic, with no zero-point energy unless they say so. The slab is Ru100, with its lowest 50 atoms held, in a cell of 1.59 nm² by 25 Å, with a dipole correction. Its k-mesh is 2×2 shifted for structures and 3×3 shifted for energies, which are extrapolated from a Gaussian smearing of 0.2 eV. Each energy had a search for lower electronic states. rev-vdW-DF2's also tested for a magnet, and the other methods have spin only where it found one. Free molecules and solids were relaxed in rev-vdW-DF2 too, in cells and meshes of their own, and each method has one cutoff for them and the slab. Atoms count as bonded within 1.22 times the sum of their covalent radii plus 0.1 Å, and hollows of different stacking aren't told apart. Wavenumbers are with the slab held still, so by the reduced mass the stretch of a bond to one of its atoms is too low, by up to about half where that atom is much the lighter.", "search": "The learned potential PET-MAD relaxed 112 starts, which were made by docking it at random sites. It then tried 96 changes to the lowest. Another learned potential relaxed 144 more starts. DFT relaxed 4 of the proposed structures.", "known_errors": ["Against 9 binding energies of H, O and small molecules on Ru, Rh and Ir, derived from measurements, the mean absolute error was 0.33 eV (29% of the mean size) in rev-vdW-DF2, 0.49 (43%) in r²SCAN+rVV10, 0.33 (29%) in optB88-vdW and 0.29 (25%) in RPBE. In rev-vdW-DF2, all of them were too strong. RPBE's error is mostly that of NH₃ and two alkanes, which it binds too weakly or not at all. In rev-vdW-DF2, 7 differences between them of over 0.2 eV (0.61 on average) were 25% off, and 100% had the right sign. So rev-vdW-DF2 missed our pass mark (0.2 eV and 25%, with differences under 50% off and 85% right in sign). Trends between faces are barely tested. No measured case had a halogen, a precursor or a large ligand, or was on Mo or a compound.", "In all 26 whole reactions that were checked against tabulated enthalpies (of metal halides, carbonyls and RuO₄), all four methods put the way from the gaseous precursor to the film too far uphill, by a mean 1.6 to 1.9 eV a molecule (47% to 57% of the mean size). Their spread doesn't show this error, and how it's shared among the steps is unknown.", "A random 75 early fragments were searched again, about three times as hard and from another seed. In rev-vdW-DF2 that found a state over 0.1 eV lower (3% of a mean formation energy) in 6 of them, by at most 0.8 eV. The larger ones among them had had about 50 to 65 starts on PET-MAD, where later ones have 112."], "first_starts_that_became_something_else_on_PET-MAD": {"Al(hfac)* + H*": 16, "AlH(CF2C(O)CHC(CF3)O)F*": 6, "AlH(CF3C(O)CC(CF3)O)* + H*": 4, "AlH(CF2C(O)CHC(CF3)O)* + F*": 1, "others": 4}, "formation_energy_eV": {"reaction": "Al(solid) + 2 H2O(g) + 5 CH4(g) + 6 HF(g) → AlH(hfac)* + 14 H2(g)", "rev-vdW-DF2": 5.37, "r²SCAN+rVV10": 5.43, "optB88-vdW": 5.02, "RPBE": 9.45, "range": "4.43 eV, 70% of their mean size (0.41 eV without RPBE)", "signs": "agree"}, "in_rev-vdW-DF2": {"bonded": "Al to 3 Ru; H to 1 Ru; C to 1 Ru (×3); O to 1 Ru", "bonds_to_the_slab_Å": {"Al1–Ru(s)": [2.45, 2.5, 2.66], "H2–Ru(s)": [1.76], "C4–Ru(s)": [2.17], "C5–Ru(s)": [2.21], "C7–Ru(s)": [2.21], "O8–Ru(s)": [2.17]}, "own_bonds_Å": {"Al1–H2": 1.8, "Al1–O3": 1.78, "O3–C4": 1.41, "C4–C5": 1.45, "C5–C7": 1.48, "Al1–O8": 1.81, "C7–O8": 1.44, "C7–C9": 1.52, "C9–F10": 1.37, "C9–F11": 1.35, "C9–F12": 1.35, "C4–C13": 1.52, "C13–F14": 1.37, "C13–F15": 1.36, "C13–F16": 1.35}, "bader_charge_e": -0.32, "bader_charges_e": {"Al1": 2.26, "O3": -1.25, "C4": 0.41, "C5": -0.11, "C7": 0.35, "O8": -1.23, "C9": 1.73, "F10": -0.62, "F11": -0.64, "F12": -0.64, "C13": 1.72, "F14": -0.64, "F15": -0.64, "F16": -0.61}, "work_function_eV": {"clean": 5.29, "with_it": 5.19}, "d_band_centre_of_the_bonded_atoms_when_clean_eV": -1.46, "largest_move_of_a_slab_atom_Å": 0.17, "wavenumbers_cm-1": "47 61 62 64 70 82 108 147 187 193 207 260 277 286 293 305 326 355 376 394 426 480 509 519 534 599 616 630 675 682 735 768 773 831 873 924 967 1037 1046 1086 1090 1128 1176 1206 1223 1379 1443 3050", "poses_and_their_eV_above_it_on_the_structures_mesh": [["Al to 3 Ru; H to 1 Ru; C to 1 Ru (×3); O to 1 Ru", 0.0], ["Al to 3 Ru; H to 1 Ru; O to 1 Ru; C to 1 Ru (×3)", 0.07], ["Al to 3 Ru; O to 1 Ru (×2); C to 1 Ru (×3)", 0.12], ["Al to 3 Ru; H to 1 Ru; O to 1 Ru; C to 1 Ru (×3)", 0.22]], "structure_Å": "Al1 0.00 0.00 1.94; H2 -0.16 1.79 1.90; O3 -1.14 -1.30 2.32; C4 -0.75 -2.65 2.21; C5 0.61 -3.13 2.18; H6 0.77 -4.12 2.60; C7 1.84 -2.31 2.09; O8 1.57 -0.90 2.05; C9 2.82 -2.54 3.23; F10 2.29 -2.15 4.42; F11 3.14 -3.85 3.35; F12 3.97 -1.85 3.07; C13 -1.72 -3.47 3.04; F14 -3.02 -3.25 2.67; F15 -1.50 -4.81 2.95; F16 -1.64 -3.14 4.35; Ru(s) -1.66 -0.81 0.03; Ru(s) -0.23 1.64 0.14; Ru(s) 1.25 -0.77 -0.09; Ru(s) -0.28 -3.17 0.15; Ru(s) 2.47 -3.05 0.11"}, "run_times": ["a search for a fragment's poses with the learned potential PET-MAD (116 atoms): 1,161 s on 16 vCPUs (AMD EPYC).", "relaxations with a learned potential, and not DFT (116 atoms): 29 s on one shared H100.", "rev-vdW-DF2 relaxation of a slab, 5 runs (100 to 116 atoms): 82 to 621 s each on 16 vCPUs (AMD EPYC, Intel Xeon).", "rev-vdW-DF2 single point on a slab, with a search for lower electronic states, 2 runs (100 atoms): 47 to 779 s each on 16 vCPUs (AMD EPYC).", "r²SCAN+rVV10 single point on a slab, with a search for lower electronic states, 2 runs (100 to 116 atoms): 266 to 1,404 s each on 16 vCPUs (AMD EPYC, Intel Xeon).", "optB88-vdW single point on a slab, with a search for lower electronic states, 2 runs (100 to 116 atoms): 78 to 130 s each on 16 vCPUs (AMD EPYC).", "RPBE single point on a slab, with a search for lower electronic states, 2 runs (100 to 116 atoms): 54 to 86 s each on 16 vCPUs (AMD EPYC).", "a run of the DFT code that needed more memory (116 atoms): 973 s on 16 vCPUs (AMD EPYC).", "rev-vdW-DF2 single point on a slab, with a search for lower electronic states (116 atoms): 493 s on 32 vCPUs (AMD EPYC).", "rev-vdW-DF2 force constants of an adsorbate by finite differences in the DFT code, 3 runs (116 atoms): 1,254 to 1,936 s each on 16 vCPUs (AMD EPYC, Intel Xeon)."]}